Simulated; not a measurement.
{"formula": "Ce3PN5", "space_group": "I4/mcm", "property": "Bader charges", "method": {"name": "r²SCAN, with Bader's analysis of the density", "program": "our DFT code", "known_error": "In our tests on over 100 crystals, our DFT code's and VASP's mean charges of an element differed by 0.01 e in the median, and by about 0.3 e at most, in perchlorates, where our DFT code's match a calculation with all the electrons."}, "notes": ["Sites are numbered by element in the order of the structure's list, and are given only where an element's atoms differ by 0.05 e or more.", "A Bader charge is not an oxidation state: in a salt it's usually smaller, and in an alloy it also counts how the atoms share the space.", "Our own script averages the atoms' charges, and gives any maximum of the density on a bond between two like atoms of a non-metal or metalloid to those atoms.", "The remaining notes are on the crystal's structure and ground state.", "r²SCAN leaves the 4f electron of trivalent Ce at the Fermi level, which can make an insulator a metal. A partly filled 4f shell has several states in r²SCAN, and a calculation can end in one that is up to 0.1 eV per atom above the lowest.", "Beside the open 4f shell of trivalent Ce, Eu or Yb, the gap in r²SCAN usually opens at the 4f levels, and was 4 to 8 times too narrow in our tests on five oxides.", "r²SCAN can choose the wrong magnetic order, or give one to a crystal that really has none."], "structure": {"cell": {"a": 6.651, "c": 10.865}, "sites": [["Ce", "4a", 0, 0, 0.25], ["Ce", "8h", 0.179, 0.679, 0], ["P", "4b", 0, 0.5, 0.25], ["N", "4c", 0, 0, 0], ["N", "16l", 0.1361, 0.6361, 0.3462]], "relaxed_in": "r²SCAN", "starting_structure": "a calculated one from the Alexandria database"}, "values": {"mean_charges_e": {"Ce": 1.98, "P": 3.48, "N": -1.88}, "charges_of_unlike_sites_e": {"N1": -1.61, "N2": -1.95}, "mean_basin_volumes_Å3": {"Ce": 16.6, "P": 3.6, "N": 13.4}}, "ground_state": {"method": "r²SCAN", "program": "our DFT code", "energy_above_hull_meV_per_atom": 0, "magnetic_order": "ferromagnetic"}, "run_times": {"this_property": ["Our DFT code, r²SCAN single point with Bader charges (18 atoms, 6×6×6 k-mesh, spin-polarised): 2.4 min on 16 vCPUs (Intel Xeon)."]}}